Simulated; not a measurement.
{"formula": "CaYbGe2N4", "space_group": "I-4", "property": "Bader charges", "method": {"name": "r²SCAN, with Bader's analysis of the density", "program": "our DFT code", "known_error": "In our tests on over 100 crystals, our DFT code's and VASP's mean charges of an element differed by 0.01 e in the median, and by about 0.3 e at most, in perchlorates, where our DFT code's match a calculation with all the electrons."}, "notes": ["A Bader charge is not an oxidation state: in a salt it's usually smaller, and in an alloy it also counts how the atoms share the space.", "Our own script averages the atoms' charges, and gives any maximum of the density on a bond between two like atoms of a non-metal or metalloid to those atoms.", "The values leave out spin–orbit coupling.", "The remaining notes are on the crystal's structure and ground state.", "r²SCAN binds trivalent Yb too weakly, by about 0.6 eV for each Yb atom beyond its usual error, and divalent YbCl₂ by 0.4, in our tests against measurement.", "r²SCAN puts ytterbium's filled 4f states too high, so the real gap may be much wider than r²SCAN's.", "With spin–orbit coupling a gap in r²SCAN is usually too narrow, so it needn't be nearer the real one than the gap without."], "structure": {"cell": {"a": 5.414, "c": 7.187}, "sites": [["Ca", "2a", 0, 0, 0], ["Yb", "2c", 0, 0.5, 0.25], ["Ge", "2b", 0, 0, 0.5], ["Ge", "2d", 0, 0.5, 0.75], ["N", "8g", 0.1713, 0.2499, 0.6248]], "relaxed_in": "r²SCAN", "starting_structure": "a calculated one from the Open Quantum Materials Database"}, "values": {"mean_charges_e": {"Ca": 1.47, "Yb": 1.52, "Ge": 1.99, "N": -1.74}, "mean_basin_volumes_Å3": {"Ca": 12.2, "Yb": 15.2, "Ge": 9.0, "N": 14.9}}, "ground_state": {"method": "r²SCAN", "program": "our DFT code", "energy_above_hull_meV_per_atom": 54, "magnetic_order": "none"}, "notes_on_the_results": {"notes": ["The remaining notes are on the crystal's structure and ground state.", "Spin–orbit coupling takes the ground state's density of states at the Fermi level from 0.00 to 0.93 per eV per atom."]}, "run_times": {"this_property": ["Our DFT code, r²SCAN single point with Bader charges (8 atoms, 7×7×7 k-mesh): 19 s on 4 vCPUs (Intel Xeon)."]}}